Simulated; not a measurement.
{"material": "amorphous Al₀.₈Y₀.₂O₁.₂₉N₀.₁₄ on AlGaAs₂", "family": "amorphous insulators on silicon, germanium and other cubic channels", "design": {"channel": "AlGaAs2", "host": "Al", "guest": "Y", "share": 0.2, "nitrogen": 0.1}, "what": "one cell of amorphous Al₀.₈Y₀.₂O₁.₂₉N₀.₁₄", "formula": "Al39Y10N7O63", "method": "Quenched from the melt with the learned potential PET-MAD, which also gave the vibrations, and relaxed with its cell in r²SCAN (our DFT code). The gap with vibrations is from one snapshot, so its difference from the gap at rest is noisy. A gap is at Γ. It passes over one filled level for every 20 anions, and up to as many empty ones that are spread over fewer than ten atoms. Our DFT code is version 0.2.0, and VASP is version 6.6.1, in our patched build r10. PET-MAD gives forces in two ways, as the gradient of its energy and by a quicker direct prediction, which needn't agree with it. This cell was quenched with the gradient, and the glasses in the method's own check against measurements with the direct forces. The optical permittivity is from r²SCAN in VASP.", "check_against_measurements": {"summary": "This method failed its check, against internal photoemission from one group on 12 channels and photoemission from seven groups on silicon. Between channels, a change in the insulator's conduction edge over the channel's valence edge was 0.68 eV off (root mean square), where 0.5 was allowed and predicting no change gives 0.70. A change of insulator was 0.69 eV off for electrons, against 0.64, and 0.87 for holes, against 0.92. Without silica, both were about twice as far off as predicting no change. Against internal photoemission, the conduction edges of insulators other than silica lay 0.5 eV too low on silicon, on average, and 0.5 eV too high on germanium. Barriers for holes were 0.7 eV too high on average, and Al₂O₃'s and HfO₂'s on silicon 0.9 to 2.3 eV too high. Nine of the alloy channels weren't compared, SiGe among them. The channel's gap, which the barrier for electrons subtracts, is unchecked, as are the density, the permittivity and the bonds.", "properties": {}}, "caveats": ["By our own rule, a cell is partly crystallised if its cations' strongest Bragg peak is over half a perfect crystal's. Glassy ones have 0.15 to 0.4 of it, and some lie between.", "The hybrid's gaps of these glasses can miss those of real films by about 2 eV either way. Silica's is 9.9 eV against a measured 8.9 (Afanas'ev and Stesmans, 2000)."], "quench_ps": 13.8, "partly_crystallised": false, "density_g_cm3": 3.607, "optical_permittivity_zz": 3.181, "gap_ev": {"r2scan": 3.947, "hse06": 4.89, "dielectric_dependent_pbe0": 6.202, "dielectric_dependent_pbe0_with_vibrations": 5.918}, "cations": {"Al": {"anions_around": 4.436, "median_bond_angstrom": 1.819}, "Y": {"anions_around": 7.1, "median_bond_angstrom": 2.355}}, "largest_force_left_ev_angstrom": 0.071, "structure_from_learned_potential": {"lattice_angstrom": [[11.231, 0.0, 0.0], [0.0, 11.231, 0.0], [0.0, 0.0, 11.231]], "sites_fractional": [["O", 0.9188, 0.1259, 0.034], ["Al", 0.767, 0.8218, 0.7716], ["O", 0.7702, 0.5206, 0.6033], ["O", 0.3907, 0.9083, 0.2016], ["Al", 0.6849, 0.3341, 0.8916], ["O", 0.2105, 0.4829, 0.8801], ["Al", 0.0117, 0.0575, 0.1469], ["Y", 0.3611, 0.4972, 0.0155], ["O", 0.6555, 0.1041, 0.3445], ["Al", 0.5212, 0.9945, 0.6806], ["O", 0.5035, 0.6471, 0.5568], ["O", 0.2942, 0.2591, 0.5277], ["N", 0.4658, 0.4793, 0.2029], ["Y", 0.5317, 0.2914, 0.1771], ["O", 0.0338, 0.9109, 0.4003], ["O", 0.1737, 0.0552, 0.6517], ["O", 0.0816, 0.7012, 0.8188], ["O", 0.2745, 0.3119, 0.0241], ["Al", 0.9113, 0.8351, 0.5265], ["Al", 0.0358, 0.2959, 0.401], ["O", 0.0111, 0.5842, 0.2547], ["O", 0.3856, 0.0696, 0.6591], ["O", 0.7145, 0.2971, 0.2257], ["O", 0.6808, 0.3257, 0.4944], ["O", 0.0854, 0.4025, 0.5126], ["Al", 0.8553, 0.605, 0.7061], ["Al", 0.6745, 0.4039, 0.6584], ["O", 0.7554, 0.6787, 0.8381], ["Al", 0.2337, 0.4052, 0.569], ["Al", 0.9539, 0.0479, 0.4178], ["O", 0.7464, 0.9074, 0.2677], ["Al", 0.4341, 0.5672, 0.6875], ["O", 0.561, 0.8425, 0.4137], ["Al", 0.5983, 0.189, 0.4621], ["Al", 0.7165, 0.8263, 0.13], ["O", 0.0235, 0.5598, 0.0192], ["O", 0.6454, 0.9143, 0.764], ["Al", 0.4095, 0.0576, 0.1463], ["O", 0.8298, 0.9713, 0.4928], ["Al", 0.911, 0.9682, 0.9597], ["O", 0.5514, 0.0833, 0.8386], ["O", 0.3004, 0.8814, 0.4747], ["O", 0.8147, 0.3468, 0.9816], ["Al", 0.405, 0.7577, 0.9428], ["O", 0.5302, 0.8399, 0.9668], ["Al", 0.9558, 0.2777, 0.0033], ["O", 0.3569, 0.0781, 0.9969], ["Al", 0.2781, 0.8037, 0.1329], ["N", 0.4518, 0.6246, 0.8453], ["Al", 0.3182, 0.272, 0.3714], ["Al", 0.3359, 0.5495, 0.2762], ["O", 0.9821, 0.914, 0.0973], ["O", 0.2948, 0.5308, 0.6327], ["O", 0.3692, 0.684, 0.0849], ["N", 0.6748, 0.5295, 0.3395], ["Al", 0.173, 0.8277, 0.3997], ["Al", 0.2745, 0.1814, 0.6674], ["O", 0.0167, 0.8718, 0.6354], ["O", 0.2276, 0.5138, 0.1701], ["O", 0.0514, 0.2874, 0.8822], ["O", 0.1713, 0.7969, 0.2442], ["O", 0.0492, 0.3345, 0.1212], ["Al", 0.4839, 0.8011, 0.2748], ["Y", 0.5074, 0.4577, 0.4465], ["O", 0.9933, 0.178, 0.4899], ["N", 0.0817, 0.9782, 0.8814], ["O", 0.9336, 0.5043, 0.8075], ["Y", 0.993, 0.5622, 0.4436], ["Y", 0.7469, 0.093, 0.1737], ["O", 0.7981, 0.762, 0.6302], ["Al", 0.756, 0.3842, 0.35], ["Al", 0.6008, 0.5737, 0.192], ["Al", 0.6785, 0.9697, 0.4196], ["N", 0.7461, 0.948, 0.0168], ["O", 0.9096, 0.3848, 0.3701], ["O", 0.3475, 0.1885, 0.2228], ["Y", 0.961, 0.772, 0.2325], ["O", 0.1565, 0.0963, 0.1097], ["O", 0.5449, 0.2976, 0.9611], ["Al", 0.0768, 0.4925, 0.1491], ["Al", 0.1571, 0.8314, 0.8573], ["O", 0.637, 0.5591, 0.0348], ["Al", 0.2074, 0.3242, 0.8683], ["Al", 0.0399, 0.0071, 0.7245], ["O", 0.1375, 0.7045, 0.4879], ["O", 0.9337, 0.0986, 0.2718], ["O", 0.1645, 0.2705, 0.31], ["Y", 0.6946, 0.6742, 0.472], ["O", 0.5551, 0.0998, 0.1183], ["N", 0.6163, 0.062, 0.5636], ["O", 0.9865, 0.63, 0.6262], ["O", 0.8683, 0.9335, 0.8076], ["O", 0.1759, 0.3172, 0.7009], ["O", 0.7301, 0.2764, 0.745], ["O", 0.5965, 0.7356, 0.1927], ["O", 0.6707, 0.4726, 0.82], ["Al", 0.0744, 0.5558, 0.8713], ["Al", 0.4324, 0.7834, 0.5068], ["Al", 0.6134, 0.959, 0.9225], ["Al", 0.2943, 0.9413, 0.6277], ["O", 0.9425, 0.1299, 0.7122], ["O", 0.331, 0.2321, 0.8144], ["O", 0.8757, 0.7276, 0.4147], ["O", 0.4436, 0.8617, 0.6424], ["N", 0.2634, 0.8514, 0.9773], ["O", 0.8224, 0.7119, 0.1103], ["O", 0.4818, 0.2691, 0.387], ["Al", 0.2114, 0.0139, 0.9783], ["Al", 0.6075, 0.6021, 0.8838], ["O", 0.3915, 0.6908, 0.3448], ["O", 0.522, 0.4366, 0.6431], ["Al", 0.4455, 0.1796, 0.907], ["Y", 0.8327, 0.5562, 0.9901], ["Al", 0.106, 0.7327, 0.6477], ["Al", 0.1995, 0.2494, 0.1503], ["Y", 0.7591, 0.0842, 0.7006], ["Y", 0.9851, 0.3109, 0.6909], ["O", 0.2261, 0.8233, 0.7123], ["O", 0.3134, 0.4428, 0.3974]]}, "structure_after_r2scan": {"lattice_angstrom": [[11.431, 0.02, 0.107], [0.02, 11.157, -0.27], [0.107, -0.27, 11.006]], "sites_fractional": [["O", 0.9212, 0.1219, 0.0396], ["Al", 0.7547, 0.8329, 0.8129], ["O", 0.773, 0.5202, 0.6003], ["O", 0.3912, 0.9092, 0.2038], ["Al", 0.684, 0.329, 0.8873], ["O", 0.2117, 0.4883, 0.8843], ["Al", 0.0116, 0.0556, 0.1574], ["Y", 0.3664, 0.4941, 0.0134], ["O", 0.6401, 0.0938, 0.3348], ["Al", 0.5224, 0.0034, 0.6844], ["O", 0.503, 0.6477, 0.5581], ["O", 0.2905, 0.2589, 0.5217], ["N", 0.4668, 0.476, 0.2039], ["Y", 0.5354, 0.2875, 0.1743], ["O", 0.0511, 0.9252, 0.3804], ["O", 0.1792, 0.0606, 0.6584], ["O", 0.089, 0.6994, 0.81], ["O", 0.2715, 0.3111, 0.0219], ["Al", 0.8958, 0.8206, 0.5579], ["Al", 0.034, 0.2942, 0.3995], ["O", 0.0069, 0.5827, 0.2575], ["O", 0.389, 0.0772, 0.6487], ["O", 0.7152, 0.2862, 0.2223], ["O", 0.6806, 0.321, 0.4896], ["O", 0.0837, 0.4096, 0.5114], ["Al", 0.8461, 0.6134, 0.7105], ["Al", 0.6791, 0.3991, 0.6522], ["O", 0.7529, 0.6772, 0.8518], ["Al", 0.2314, 0.4082, 0.5643], ["Al", 0.9577, 0.044, 0.4273], ["O", 0.7509, 0.9048, 0.268], ["Al", 0.4386, 0.5664, 0.6887], ["O", 0.5613, 0.84, 0.4129], ["Al", 0.5933, 0.1851, 0.4608], ["Al", 0.721, 0.8185, 0.1287], ["O", 0.0238, 0.5611, 0.0182], ["O", 0.6445, 0.928, 0.7724], ["Al", 0.4147, 0.0503, 0.1348], ["O", 0.8338, 0.9672, 0.5008], ["Al", 0.9199, 0.965, 0.958], ["O", 0.5401, 0.0941, 0.8375], ["O", 0.3016, 0.878, 0.4741], ["O", 0.8152, 0.338, 0.9757], ["Al", 0.4099, 0.7595, 0.9428], ["O", 0.5176, 0.8594, 0.9712], ["Al", 0.9552, 0.2728, 0.0042], ["O", 0.3517, 0.0806, 0.9905], ["Al", 0.2795, 0.8022, 0.1331], ["N", 0.4611, 0.6228, 0.8488], ["Al", 0.3199, 0.2692, 0.3657], ["Al", 0.3353, 0.5476, 0.2792], ["O", 0.9777, 0.9122, 0.101], ["O", 0.303, 0.5287, 0.6324], ["O", 0.376, 0.6853, 0.0849], ["N", 0.674, 0.525, 0.3387], ["Al", 0.1738, 0.8278, 0.3981], ["Al", 0.2769, 0.1874, 0.662], ["O", 0.0213, 0.8833, 0.6248], ["O", 0.2288, 0.5163, 0.1706], ["O", 0.0523, 0.289, 0.883], ["O", 0.1737, 0.7833, 0.2413], ["O", 0.0484, 0.336, 0.1229], ["Al", 0.4829, 0.7992, 0.2711], ["Y", 0.5052, 0.4575, 0.4455], ["O", 0.9949, 0.1828, 0.4987], ["N", 0.0845, 0.9755, 0.8845], ["O", 0.9382, 0.5109, 0.7975], ["Y", 0.9807, 0.5613, 0.4452], ["Y", 0.7521, 0.0858, 0.1746], ["O", 0.7767, 0.7659, 0.6509], ["Al", 0.7554, 0.3789, 0.3498], ["Al", 0.6012, 0.5695, 0.1937], ["Al", 0.6778, 0.967, 0.4177], ["N", 0.7469, 0.9294, 0.0038], ["O", 0.9066, 0.3793, 0.3716], ["O", 0.3542, 0.1864, 0.2152], ["Y", 0.9615, 0.7734, 0.239], ["O", 0.153, 0.0955, 0.1145], ["O", 0.5397, 0.3054, 0.9609], ["Al", 0.0805, 0.4959, 0.1464], ["Al", 0.1623, 0.8295, 0.8553], ["O", 0.6421, 0.5477, 0.0364], ["Al", 0.2035, 0.3293, 0.8666], ["Al", 0.046, 0.0116, 0.7277], ["O", 0.1335, 0.7028, 0.4822], ["O", 0.9274, 0.103, 0.2828], ["O", 0.1656, 0.2671, 0.3094], ["Y", 0.6898, 0.6763, 0.4777], ["O", 0.5603, 0.0861, 0.0902], ["N", 0.6182, 0.061, 0.5608], ["O", 0.9661, 0.6639, 0.6231], ["O", 0.8746, 0.9297, 0.806], ["O", 0.1731, 0.3236, 0.6982], ["O", 0.729, 0.2687, 0.7361], ["O", 0.598, 0.7329, 0.1878], ["O", 0.679, 0.4675, 0.8171], ["Al", 0.0766, 0.5582, 0.8679], ["Al", 0.4327, 0.7825, 0.5067], ["Al", 0.6007, 0.9818, 0.9396], ["Al", 0.2987, 0.9463, 0.6284], ["O", 0.9444, 0.1288, 0.7213], ["O", 0.3313, 0.2465, 0.808], ["O", 0.8686, 0.7322, 0.4213], ["O", 0.4436, 0.8673, 0.6467], ["N", 0.2645, 0.8495, 0.9774], ["O", 0.8262, 0.7047, 0.1147], ["O", 0.4812, 0.2668, 0.3865], ["Al", 0.2108, 0.0124, 0.9812], ["Al", 0.6121, 0.595, 0.8878], ["O", 0.396, 0.6896, 0.3468], ["O", 0.529, 0.4371, 0.6424], ["Al", 0.4341, 0.1905, 0.9051], ["Y", 0.836, 0.5481, 0.9903], ["Al", 0.1038, 0.7419, 0.6413], ["Al", 0.1964, 0.2501, 0.1475], ["Y", 0.7668, 0.0719, 0.692], ["Y", 0.9859, 0.3069, 0.6877], ["O", 0.2255, 0.8281, 0.7059], ["O", 0.3129, 0.4401, 0.3957]]}, "run_times": ["r²SCAN and HSE06 on the channel's crystal in our DFT code (8 atoms): 41 s on 16 vCPUs (AMD EPYC).", "melt and quench of the insulator on the channel with PET-MAD, 10 runs (245 atoms): 1,083 to 1,680 s each on 16 vCPUs (AMD EPYC).", "r²SCAN relaxation of the stack in our DFT code, 10 runs (245 atoms): 152 to 309 s each on 16 vCPUs (AMD EPYC, Intel Xeon).", "melt, quench and vibrations of the glass with PET-MAD, on its energy's gradient, 6 runs (119 atoms): 2,764 to 5,544 s each on 4 vCPUs (AMD EPYC, Intel Xeon).", "r²SCAN relaxation of the glass in our DFT code, 6 runs (119 atoms): 81 to 229 s each on 16 vCPUs (AMD EPYC, Intel Xeon).", "levels of the glass in our DFT code, once with HSE06 and twice with dielectric-dependent PBE0, 6 runs (119 atoms): 150 to 513 s each on 16 vCPUs (AMD EPYC, Intel Xeon)."]}